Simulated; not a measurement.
{"formula": "Tl2BaSnSe4", "space_group": "I-42m", "property": "refractive index and optical absorption", "method": {"name": "r²SCAN+rVV10 by independent particles, moved to HSE06's gap, without excitons, local fields, phonons or spin–orbit coupling", "program": "dft", "known_error": "In our tests on 54 crystals with direct gaps over 1.2 eV, it missed the refractive index measured below the gap by 3% on average, while Abbe numbers were about a quarter too high, and absorption near the edge was often only half the measured."}, "notes": ["If p, d or f levels of Tl form a band edge, spin–orbit coupling mixes them, which can brighten a weak or forbidden transition, though not one that parity forbids, and can shrink the spread between polarisations.", "The onsets share the error of HSE06's gap. In our tests on 56 compounds of Tl, Pb or Bi, HSE06 without spin–orbit coupling missed the measured gap by 0.5 eV on average, and was usually too wide.", "Coordinates of k are in the reciprocal axes of the conventional cell.", "The remaining notes are on the crystal's structure and ground state.", "Without spin–orbit coupling, a narrow gap in r²SCAN+rVV10 of a compound of Sb, Te, Hg or Tl can be too wide as well as too narrow.", "With spin–orbit coupling a gap in r²SCAN+rVV10 is usually too narrow, so it needn't be nearer the real one than the gap without."], "caution": "Some of these results are doubtful; see the notes after them.", "values": {"refractive_index_at_long_wavelengths": 2.84, "electronic_permittivity": 8.08, "refractive_index_at_589_nm": 3.34, "refractive_index_at_589_nm_by_polarisation": {"across c": 3.46, "along c": 3.1}, "birefringence_at_long_wavelengths": 0.132, "birefringence_at_589_nm": 0.363, "abbe_number": null, "onset_of_direct_absorption_at_1_per_μm_eV": 2.2, "onset_above_band_gap_eV": 0.84, "onset_of_direct_absorption_at_10_per_μm_eV": 2.44, "direct_absorption_at_589_nm_per_μm": 0.43, "efficiency_of_an_ideal_solar_cell_0.5_μm_thick_by_direct_absorption_percent": 11.5}, "structure": {"cell": {"a": 7.812, "c": 7.887}, "sites": [["Tl", "4c", 0, 0.5, 0], ["Ba", "2a", 0, 0, 0], ["Sn", "2b", 0, 0, 0.5], ["Se", "8i", 0.1891, 0.1891, 0.3116]], "relaxed_in": "r²SCAN+rVV10", "starting_structure": "a calculated one, made by putting other elements into a structure from the Materials Project or the Crystallography Open Database and relaxing it with the learned potential PET-OMat"}, "ground_state": {"method": "r²SCAN+rVV10", "program": "dft", "energy_above_hull_meV_per_atom": 12, "magnetic_order": "none"}, "notes_on_the_results": {"notes": ["Every transition is moved up by 0.27 eV, which makes the least direct gap 1.49 eV, as in HSE06. The band gap in HSE06 is 1.36 eV, and without phonons nothing is absorbed between the two.", "The transition across r²SCAN+rVV10's least direct gap, at a point near k = (0, 0, 0.81), is forbidden or nearly so: its Kane energy 2|p|²/m is under 0.01 eV. The first transition at that point whose mean Kane energy is 1 eV or more lies 1.44 eV higher.", "Direct absorption that is under 1 per μm, but can still matter in a thick piece, begins at the least direct gap of 1.49 eV.", "Some polarisation reaches 1 per μm at 2.16 eV, and at 2.44 eV all of them do, a spread of 0.27 eV. By axis, it is first reached at 2.16 eV across c and 2.44 eV along c.", "Up to 8 eV, the mean ε₂, smoothed by 0.1 eV, has peaks of 11 at 3.4 eV and 12 at 4.8 eV.", "Light of 589 nm lies above the direct gap, so the index there is the real part of a complex one, which we haven't tested and which can change fast with the wavelength. The mean index rises by 0.4094 from 656 to 486 nm, for an Abbe number of 5.7, which doesn't count, since the crystal absorbs at or near those wavelengths.", "Sunlight (AM1.5G) offers 34.4 mA/cm² above the band gap of 1.36 eV, of which a film 500 nm thick on a mirror, with no reflection at its front, absorbs 12.1 by direct transitions. With only the radiative loss of a perfect absorber with that gap, a film's efficiency would be 11.5%.", "Spin–orbit coupling, which is left out, narrows the least direct gap by 0.18 eV, and may move the onsets by as much. The absorption at 589 nm could then be much stronger."]}, "run_times": {"this_property": ["HSE06 single point with band energies (8 atoms, 4×4×4 k-mesh, bands at 4 k-points): 26 s on 16 vCPUs (AMD EPYC).", "r²SCAN+rVV10 single point with independent-particle optics (8 atoms, 4×4×4 k-mesh, 105 bands, k·p interpolation between the k-points): 62 s on 4 vCPUs (Intel Xeon).", "r²SCAN+rVV10 single point with independent-particle optics (8 atoms, 4×4×4 k-mesh, 1 k-point for the optics, 19 empty bands): 22 s on 4 vCPUs (AMD EPYC).", "Together these used 13 vCPU-minutes."]}}